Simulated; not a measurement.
{"material": "amorphous Ca₀.₉Si₀.₁O₁.₁ on 4H-SiC", "family": "amorphous insulators on GaN and silicon carbide", "design": {"channel": "4H-SiC", "host": "Ca", "guest": "Si", "share": 0.1, "nitrogen": 0}, "what": "one periodic stack of amorphous Ca₀.₉Si₀.₁O₁.₁ and 4H-SiC(0001), with two interfaces", "formula": "Ca45C120H24O67Si125", "method": "Quenched from the melt with the learned potential PET-MAD, and partly relaxed in r²SCAN with the channel's inner planes held. The barriers use this stack's line-up, HSE06 edges for the channel, and dielectric-dependent PBE0 edges for the vibrating glass. The channel is two mirrored halves, whose backs are capped with hydrogen and face each other across a gap.", "check_against_measurements": {"summary": "Barriers for holes were compared with 18 photoemission values from three groups, mostly of simple oxides on GaN. A change of insulator within one group's values was 0.63 eV off, against 1.03 eV for predicting no change, but among the metal oxides alone it was hardly better than predicting no change. Barriers for electrons failed the same check (1.6 eV off, no better than no change), and oxynitrides, the interface's own dipole and the other properties are unchecked.", "properties": {"barrier for holes": {"bar": "missed, with an error in a change of 0.63 eV, where 0.5 was allowed and predicting no change gives 1.03", "least_change_taken_as_resolved": "0.65 eV"}}, "failed": {"barrier for electrons": "an error in a change of 1.63 eV, against a bar of 0.50 and 1.60 for predicting no change"}}, "known_limit": "Against 12 measured cases on GaN and SiC, ten of this method's conduction edges were within about 0.8 eV, as often high as low. MgO's was about 3 eV too low, and that of an oxide of Al and Ti 1.5 eV too high. So a change in the barrier for electrons between insulators was no better than predicting none.", "caveats": ["By our own rule, a cell is partly crystallised if its cations' strongest Bragg peak is over half a perfect crystal's. Glassy ones have 0.15 to 0.4 of it, and some lie between.", "The hybrid's gaps of these glasses can miss those of real films by about 2 eV either way. Silica's is 9.9 eV against a measured 8.9 (Afanas'ev and Stesmans, 2000), and MgO's barriers on GaN are 2.3 eV for holes and 0.1 for electrons, against a measured 1.2 and 2.8 (Supardan and colleagues, 2019)."], "quench_ps": 13.8, "partly_crystallised": false, "strongest_bragg_peak_of_the_cations": 0.291, "barriers_ev": {"electrons": -0.482, "holes": 2.616}, "r2scan_gap_at_one_k_point_ev": 1.125, "largest_force_left_ev_angstrom": 0.114, "structure_from_learned_potential": {"lattice_angstrom": [[9.228, 5.328, 0.0], [-9.228, 5.328, 0.0], [0.0, 0.0, 52.763]], "sites_fractional": [["Si", 0.0, 0.501, 0.5204], ["Si", 0.1649, 0.833, 0.5195], ["Si", 0.0034, 0.0049, 0.5178], ["Si", 0.1684, 0.3365, 0.5215], ["Si", 0.3339, 0.6691, 0.5205], ["Si", 0.3296, 0.1644, 0.5203], ["Si", 0.5007, 0.5055, 0.5206], ["Si", 0.6738, 0.8378, 0.5188], ["Si", 0.5018, 0.0054, 0.5195], ["Si", 0.6701, 0.337, 0.5194], ["Si", 0.833, 0.6666, 0.5203], ["Si", 0.8349, 0.1646, 0.5197], ["C", 0.1672, 0.6669, 0.5078], ["C", 0.333, 0.0004, 0.5075], ["C", 0.1695, 0.172, 0.5072], ["C", 0.3335, 0.5025, 0.5083], ["C", 0.5031, 0.8362, 0.5085], ["C", 0.5, 0.3351, 0.5088], ["C", 0.6679, 0.6688, 0.5078], ["C", 0.8349, 0.0025, 0.5065], ["C", 0.6704, 0.1695, 0.5077], ["C", 0.8351, 0.5023, 0.5074], ["C", 0.9991, 0.8338, 0.5074], ["C", 0.0001, 0.333, 0.5087], ["Si", 0.1667, 0.6664, 0.4721], ["Si", 0.333, 0.0001, 0.4719], ["Si", 0.1677, 0.1683, 0.4718], ["Si", 0.333, 0.5001, 0.4723], ["Si", 0.5002, 0.8334, 0.4721], ["Si", 0.4996, 0.3337, 0.4724], ["Si", 0.6668, 0.6668, 0.4719], ["Si", 0.8333, 0.0005, 0.4712], ["Si", 0.6676, 0.1673, 0.4718], ["Si", 0.8339, 0.5006, 0.4719], ["Si", 0.9997, 0.8329, 0.4718], ["Si", 1.0, 0.3331, 0.4723], ["C", 0.1667, 0.5, 0.4598], ["C", 0.3333, 0.8333, 0.4598], ["C", 0.1667, 1.0, 0.4598], ["C", 0.3333, 0.3333, 0.4598], ["C", 0.5, 0.6667, 0.4598], ["C", 0.5, 0.1667, 0.4598], ["C", 0.6667, 0.5, 0.4598], ["C", 0.8333, 0.8333, 0.4598], ["C", 0.6667, 1.0, 0.4598], ["C", 0.8333, 0.3333, 0.4598], ["C", 0.0, 0.6667, 0.4598], ["C", 0.0, 0.1667, 0.4598], ["Si", 0.1667, 0.5, 0.4239], ["Si", 0.3333, 0.8333, 0.4239], ["Si", 0.1667, 1.0, 0.4239], ["Si", 0.3333, 0.3333, 0.4239], ["Si", 0.5, 0.6667, 0.4239], ["Si", 0.5, 0.1667, 0.4239], ["Si", 0.6667, 0.5, 0.4239], ["Si", 0.8333, 0.8333, 0.4239], ["Si", 0.6667, 1.0, 0.4239], ["Si", 0.8333, 0.3333, 0.4239], ["Si", 0.0, 0.6667, 0.4239], ["Si", 0.0, 0.1667, 0.4239], ["C", 0.1667, 0.6667, 0.412], ["C", 0.3333, 0.0, 0.412], ["C", 0.1667, 0.1667, 0.412], ["C", 0.3333, 0.5, 0.412], ["C", 0.5, 0.8333, 0.412], ["C", 0.5, 0.3333, 0.412], ["C", 0.6667, 0.6667, 0.412], ["C", 0.8333, 0.0, 0.412], ["C", 0.6667, 0.1667, 0.412], ["C", 0.8333, 0.5, 0.412], ["C", 0.0, 0.8333, 0.412], ["C", 0.0, 0.3333, 0.412], ["Si", 0.1667, 0.6667, 0.3762], ["Si", 0.3333, 0.0, 0.3762], ["Si", 0.1667, 0.1667, 0.3762], ["Si", 0.3333, 0.5, 0.3762], ["Si", 0.5, 0.8333, 0.3762], ["Si", 0.5, 0.3333, 0.3762], ["Si", 0.6667, 0.6667, 0.3762], ["Si", 0.8333, 0.0, 0.3762], ["Si", 0.6667, 0.1667, 0.3762], ["Si", 0.8333, 0.5, 0.3762], ["Si", 0.0, 0.8333, 0.3762], ["Si", 0.0, 0.3333, 0.3762], ["C", 1.0, 0.5, 0.3644], ["C", 0.1667, 0.8333, 0.3644], ["C", 0.0, 0.0, 0.3644], ["C", 0.1667, 0.3333, 0.3644], ["C", 0.3333, 0.6667, 0.3644], ["C", 0.3333, 0.1667, 0.3644], ["C", 0.5, 0.5, 0.3644], ["C", 0.6667, 0.8333, 0.3644], ["C", 0.5, 1.0, 0.3644], ["C", 0.6667, 0.3333, 0.3644], ["C", 0.8333, 0.6667, 0.3644], ["C", 0.8333, 0.1667, 0.3644], ["Si", 1.0, 0.5, 0.3285], ["Si", 0.1667, 0.8333, 0.3285], ["Si", 0.0, 0.0, 0.3285], ["Si", 0.1667, 0.3333, 0.3285], ["Si", 0.3333, 0.6667, 0.3285], ["Si", 0.3333, 0.1667, 0.3285], ["Si", 0.5, 0.5, 0.3285], ["Si", 0.6667, 0.8333, 0.3285], ["Si", 0.5, 1.0, 0.3285], ["Si", 0.6667, 0.3333, 0.3285], ["Si", 0.8333, 0.6667, 0.3285], ["Si", 0.8333, 0.1667, 0.3285], ["C", 0.1667, 0.6667, 0.3165], ["C", 0.3333, 0.0, 0.3165], ["C", 0.1667, 0.1667, 0.3165], ["C", 0.3333, 0.5, 0.3165], ["C", 0.5, 0.8333, 0.3165], ["C", 0.5, 0.3333, 0.3165], ["C", 0.6667, 0.6667, 0.3165], ["C", 0.8333, 0.0, 0.3165], ["C", 0.6667, 0.1667, 0.3165], ["C", 0.8333, 0.5, 0.3165], ["C", 0.0, 0.8333, 0.3165], ["C", 0.0, 0.3333, 0.3165], ["H", 0.1667, 0.6667, 0.2963], ["H", 0.3333, 0.0, 0.2963], ["H", 0.1667, 0.1667, 0.2963], ["H", 0.3333, 0.5, 0.2963], ["H", 0.5, 0.8333, 0.2963], ["H", 0.5, 0.3333, 0.2963], ["H", 0.6667, 0.6667, 0.2963], ["H", 0.8333, 0.0, 0.2963], ["H", 0.6667, 0.1667, 0.2963], ["H", 0.8333, 0.5, 0.2963], ["H", 0.0, 0.8333, 0.2963], ["H", 0.0, 0.3333, 0.2963], ["Si", 0.9978, 0.4985, 0.0006], ["Si", 0.168, 0.8346, 0.9977], ["Si", 0.0046, 0.0026, 0.9986], ["Si", 0.1593, 0.3298, 0.0], ["Si", 0.3324, 0.6668, 0.007], ["Si", 0.3359, 0.1734, 0.9977], ["Si", 0.5014, 0.5022, 0.9987], ["Si", 0.6674, 0.8326, 0.9996], ["Si", 0.4993, 0.0025, 0.9983], ["Si", 0.6669, 0.3351, 0.9987], ["Si", 0.835, 0.6718, 0.9985], ["Si", 0.8308, 0.1651, 0.0018], ["C", 0.1649, 0.6665, 0.0117], ["C", 0.3333, 0.0023, 0.0105], ["C", 0.1681, 0.1702, 0.0115], ["C", 0.3303, 0.4976, 0.0112], ["C", 0.4994, 0.8347, 0.0117], ["C", 0.5019, 0.3365, 0.0114], ["C", 0.6663, 0.6671, 0.0119], ["C", 0.8343, 0.9997, 0.0118], ["C", 0.6646, 0.1669, 0.0118], ["C", 0.834, 0.5025, 0.0112], ["C", 0.0028, 0.8351, 0.0113], ["C", 0.998, 0.3335, 0.013], ["Si", 0.1655, 0.6671, 0.0483], ["Si", 0.3331, 0.0012, 0.0467], ["Si", 0.1668, 0.1668, 0.0472], ["Si", 0.333, 0.4984, 0.0481], ["Si", 0.5006, 0.8345, 0.0482], ["Si", 0.5007, 0.3338, 0.047], ["Si", 0.6673, 0.6665, 0.0473], ["Si", 0.834, 0.9995, 0.0475], ["Si", 0.6656, 0.1669, 0.0475], ["Si", 0.8328, 0.5003, 0.0472], ["Si", 0.0007, 0.8341, 0.047], ["Si", 0.9994, 0.3329, 0.0483], ["C", 0.1667, 0.5, 0.0595], ["C", 0.3333, 0.8333, 0.0595], ["C", 0.1667, 1.0, 0.0595], ["C", 0.3333, 0.3333, 0.0595], ["C", 0.5, 0.6667, 0.0595], ["C", 0.5, 0.1667, 0.0595], ["C", 0.6667, 0.5, 0.0595], ["C", 0.8333, 0.8333, 0.0595], ["C", 0.6667, 1.0, 0.0595], ["C", 0.8333, 0.3333, 0.0595], ["C", 0.0, 0.6667, 0.0595], ["C", 0.0, 0.1667, 0.0595], ["Si", 0.1667, 0.5, 0.0954], ["Si", 0.3333, 0.8333, 0.0954], ["Si", 0.1667, 1.0, 0.0954], ["Si", 0.3333, 0.3333, 0.0954], ["Si", 0.5, 0.6667, 0.0954], ["Si", 0.5, 0.1667, 0.0954], ["Si", 0.6667, 0.5, 0.0954], ["Si", 0.8333, 0.8333, 0.0954], ["Si", 0.6667, 1.0, 0.0954], ["Si", 0.8333, 0.3333, 0.0954], ["Si", 0.0, 0.6667, 0.0954], ["Si", 0.0, 0.1667, 0.0954], ["C", 0.1667, 0.6667, 0.1074], ["C", 0.3333, 0.0, 0.1074], ["C", 0.1667, 0.1667, 0.1074], ["C", 0.3333, 0.5, 0.1074], ["C", 0.5, 0.8333, 0.1074], ["C", 0.5, 0.3333, 0.1074], ["C", 0.6667, 0.6667, 0.1074], ["C", 0.8333, 0.0, 0.1074], ["C", 0.6667, 0.1667, 0.1074], ["C", 0.8333, 0.5, 0.1074], ["C", 0.0, 0.8333, 0.1074], ["C", 0.0, 0.3333, 0.1074], ["Si", 0.1667, 0.6667, 0.1432], ["Si", 0.3333, 0.0, 0.1432], ["Si", 0.1667, 0.1667, 0.1432], ["Si", 0.3333, 0.5, 0.1432], ["Si", 0.5, 0.8333, 0.1432], ["Si", 0.5, 0.3333, 0.1432], ["Si", 0.6667, 0.6667, 0.1432], ["Si", 0.8333, 0.0, 0.1432], ["Si", 0.6667, 0.1667, 0.1432], ["Si", 0.8333, 0.5, 0.1432], ["Si", 0.0, 0.8333, 0.1432], ["Si", 0.0, 0.3333, 0.1432], ["C", 1.0, 0.5, 0.155], ["C", 0.1667, 0.8333, 0.155], ["C", 0.0, 0.0, 0.155], ["C", 0.1667, 0.3333, 0.155], ["C", 0.3333, 0.6667, 0.155], ["C", 0.3333, 0.1667, 0.155], ["C", 0.5, 0.5, 0.155], ["C", 0.6667, 0.8333, 0.155], ["C", 0.5, 1.0, 0.155], ["C", 0.6667, 0.3333, 0.155], ["C", 0.8333, 0.6667, 0.155], ["C", 0.8333, 0.1667, 0.155], ["Si", 1.0, 0.5, 0.1909], ["Si", 0.1667, 0.8333, 0.1909], ["Si", 0.0, 0.0, 0.1909], ["Si", 0.1667, 0.3333, 0.1909], ["Si", 0.3333, 0.6667, 0.1909], ["Si", 0.3333, 0.1667, 0.1909], ["Si", 0.5, 0.5, 0.1909], ["Si", 0.6667, 0.8333, 0.1909], ["Si", 0.5, 1.0, 0.1909], ["Si", 0.6667, 0.3333, 0.1909], ["Si", 0.8333, 0.6667, 0.1909], ["Si", 0.8333, 0.1667, 0.1909], ["C", 0.1667, 0.6667, 0.2028], ["C", 0.3333, 0.0, 0.2028], ["C", 0.1667, 0.1667, 0.2028], ["C", 0.3333, 0.5, 0.2028], ["C", 0.5, 0.8333, 0.2028], ["C", 0.5, 0.3333, 0.2028], ["C", 0.6667, 0.6667, 0.2028], ["C", 0.8333, 0.0, 0.2028], ["C", 0.6667, 0.1667, 0.2028], ["C", 0.8333, 0.5, 0.2028], ["C", 0.0, 0.8333, 0.2028], ["C", 0.0, 0.3333, 0.2028], ["H", 0.1667, 0.6667, 0.2231], ["H", 0.3333, 0.0, 0.2231], ["H", 0.1667, 0.1667, 0.2231], ["H", 0.3333, 0.5, 0.2231], ["H", 0.5, 0.8333, 0.2231], ["H", 0.5, 0.3333, 0.2231], ["H", 0.6667, 0.6667, 0.2231], ["H", 0.8333, 0.0, 0.2231], ["H", 0.6667, 0.1667, 0.2231], ["H", 0.8333, 0.5, 0.2231], ["H", 0.0, 0.8333, 0.2231], ["H", 0.0, 0.3333, 0.2231], ["Ca", 0.8431, 0.5058, 0.578], ["Ca", 0.3201, 0.6753, 0.7502], ["Ca", 0.4551, 0.6564, 0.8918], ["O", 0.641, 0.329, 0.6044], ["Ca", 0.544, 0.8712, 0.8344], ["O", 0.9085, 0.0091, 0.5907], ["Ca", 0.717, 0.2806, 0.7244], ["Ca", 0.6606, 0.5081, 0.9448], ["Ca", 0.7944, 0.3662, 0.6389], ["Ca", 0.815, 0.1079, 0.6829], ["O", 0.0158, 0.0089, 0.9683], ["O", 0.5933, 0.3945, 0.715], ["Si", 0.7876, 0.9936, 0.5704], ["O", 0.9804, 0.6459, 0.6637], ["O", 0.8807, 0.9666, 0.8689], ["O", 0.7424, 0.4705, 0.8162], ["Ca", 0.1525, 0.5056, 0.5793], ["O", 0.5558, 0.5045, 0.9075], ["O", 0.5577, 0.1231, 0.9009], ["O", 0.5113, 0.9993, 0.9679], ["O", 0.9359, 0.3153, 0.9284], ["O", 0.6996, 0.8526, 0.5508], ["O", 0.3164, 0.157, 0.5512], ["O", 0.3041, 0.5976, 0.9277], ["Ca", 0.4458, 0.1704, 0.6301], ["O", 0.5744, 0.3721, 0.6578], ["Ca", 0.3167, 0.9512, 0.726], ["O", 0.5495, 0.8826, 0.6749], ["Ca", 0.0146, 0.684, 0.7424], ["O", 0.703, 0.8455, 0.8033], ["O", 0.8269, 0.1392, 0.5523], ["O", 0.8635, 0.3533, 0.689], ["O", 0.132, 0.3311, 0.9683], ["Ca", 0.9124, 0.4885, 0.7905], ["Ca", 0.1532, 0.1725, 0.578], ["O", 0.32, 0.8854, 0.9173], ["Ca", 0.7292, 0.0366, 0.8835], ["O", 0.6592, 0.8471, 0.9129], ["Ca", 0.5398, 0.8523, 0.6286], ["O", 0.9712, 0.832, 0.9126], ["Si", 0.9839, 0.329, 0.9569], ["Ca", 0.7631, 0.5291, 0.6857], ["O", 0.979, 0.4866, 0.6099], ["Ca", 0.4564, 0.2828, 0.8897], ["O", 0.5214, 0.0926, 0.6978], ["O", 0.5499, 0.6954, 0.7408], ["O", 0.8289, 0.6607, 0.5511], ["Ca", 0.5207, 0.6946, 0.5774], ["O", 0.6604, 0.834, 0.9695], ["O", 0.8176, 0.4667, 0.753], ["Ca", 0.2552, 0.8895, 0.787], ["Ca", 0.1363, 0.6663, 0.9333], ["Ca", 0.6654, 0.1722, 0.9419], ["O", 0.5072, 0.0191, 0.5501], ["Ca", 0.6503, 0.9046, 0.7624], ["O", 0.1342, 0.918, 0.7546], ["Ca", 0.5295, 0.4776, 0.6264], ["O", 0.3363, 0.6763, 0.5517], ["O", 0.8021, 0.0227, 0.7243], ["O", 0.8461, 0.1864, 0.9706], ["O", 0.6762, 0.3394, 0.5503], ["O", 0.3115, 0.0027, 0.8731], ["Ca", 0.8649, 0.8746, 0.6265], ["O", 0.6514, 0.9662, 0.5895], ["Ca", 0.4202, 0.241, 0.691], ["Ca", 0.0942, 0.01, 0.8838], ["O", 0.1985, 0.0552, 0.7031], ["O", 0.8306, 0.6769, 0.9681], ["Ca", 0.6286, 0.237, 0.8297], ["O", 0.1718, 0.8153, 0.9676], ["Ca", 0.0462, 0.8805, 0.6768], ["O", 0.0052, 0.4834, 0.9692], ["O", 0.4377, 0.91, 0.7603], ["O", 0.3313, 0.7224, 0.6062], ["Ca", 0.313, 0.3838, 0.9373], ["O", 0.195, 0.7018, 0.7179], ["O", 0.9995, 0.0157, 0.548], ["O", 0.2517, 0.1887, 0.9107], ["O", 0.0525, 0.8511, 0.6126], ["O", 0.3467, 0.2875, 0.6071], ["O", 0.158, 0.8292, 0.5502], ["Ca", 0.7624, 0.7453, 0.8872], ["Si", 0.3193, 0.0657, 0.843], ["Ca", 0.0123, 0.9892, 0.7303], ["O", 0.6293, 0.7068, 0.6171], ["Ca", 0.4857, 0.8074, 0.943], ["O", 0.1555, 0.025, 0.8371], ["Ca", 0.839, 0.8674, 0.9428], ["O", 0.3961, 0.0015, 0.824], ["O", 0.6724, 0.3366, 0.9679], ["Ca", 0.1974, 0.0061, 0.941], ["Ca", 0.992, 0.8473, 0.5719], ["O", 0.7314, 0.0991, 0.8398], ["O", 0.8746, 0.9422, 0.6677], ["Si", 0.4133, 0.9661, 0.8924], ["O", 0.9971, 0.4971, 0.5512], ["Ca", 0.6518, 0.624, 0.8213], ["Ca", 0.6676, 0.5629, 0.7433], ["Si", 0.5069, 0.0089, 0.6708], ["Ca", 0.1254, 0.7097, 0.6277], ["O", 0.8518, 0.7333, 0.7145], ["Ca", 0.0828, 0.5522, 0.6871], ["O", 0.4374, 0.2378, 0.8471], ["Ca", 0.6693, 0.1759, 0.5766], ["O", 0.488, 0.5037, 0.9684], ["O", 0.6315, 0.1159, 0.6493], ["O", 0.5809, 0.69, 0.8545], ["O", 0.1688, 0.3436, 0.5525], ["O", 0.4708, 0.8755, 0.876], ["O", 0.1336, 0.6495, 0.7775], ["Ca", 0.8899, 0.0165, 0.8294], ["O", 0.3523, 0.9619, 0.6567], ["Ca", 0.3362, 0.8595, 0.5732], ["Ca", 0.4889, 0.3349, 0.5716], ["Ca", 0.6776, 0.808, 0.7038], ["O", 0.5048, 0.5209, 0.5515], ["O", 0.3354, 0.1866, 0.9675]]}, "structure_after_r2scan": {"lattice_angstrom": [[9.228, 5.328, 0.0], [-9.228, 5.328, 0.0], [0.0, 0.0, 52.763]], "sites_fractional": [["Si", 0.0002, 0.4995, 0.52], ["Si", 0.1653, 0.8315, 0.5194], ["Si", 0.9981, 0.0011, 0.5178], ["Si", 0.1677, 0.3342, 0.5208], ["Si", 0.3342, 0.6666, 0.5198], ["Si", 0.3273, 0.1605, 0.5201], ["Si", 0.4998, 0.5014, 0.5204], ["Si", 0.6722, 0.8347, 0.518], ["Si", 0.5016, 0.0034, 0.5194], ["Si", 0.6701, 0.3338, 0.5193], ["Si", 0.8322, 0.6645, 0.5206], ["Si", 0.8352, 0.1633, 0.519], ["C", 0.1672, 0.6657, 0.5078], ["C", 0.3327, 0.9984, 0.5075], ["C", 0.1662, 0.1677, 0.5076], ["C", 0.3334, 0.4999, 0.508], ["C", 0.5024, 0.8345, 0.5083], ["C", 0.4989, 0.3315, 0.5089], ["C", 0.667, 0.6655, 0.5078], ["C", 0.8334, 0.0003, 0.506], ["C", 0.67, 0.1672, 0.5077], ["C", 0.8345, 0.5006, 0.5076], ["C", 0.9986, 0.8326, 0.5079], ["C", 0.0001, 0.332, 0.5084], ["Si", 0.1667, 0.6663, 0.472], ["Si", 0.333, 0.9996, 0.4718], ["Si", 0.1669, 0.1672, 0.4718], ["Si", 0.3331, 0.4997, 0.4721], ["Si", 0.5001, 0.8333, 0.4719], ["Si", 0.4995, 0.3329, 0.4724], ["Si", 0.6667, 0.666, 0.4718], ["Si", 0.8332, 0.0003, 0.4709], ["Si", 0.6676, 0.1669, 0.4717], ["Si", 0.8337, 0.5004, 0.4719], ["Si", 0.9996, 0.8327, 0.4719], ["Si", 0.9999, 0.333, 0.4721], ["C", 0.1667, 0.5, 0.4598], ["C", 0.3333, 0.8333, 0.4598], ["C", 0.1667, 1.0, 0.4598], ["C", 0.3333, 0.3333, 0.4598], ["C", 0.5, 0.6667, 0.4598], ["C", 0.5, 0.1667, 0.4598], ["C", 0.6667, 0.5, 0.4598], ["C", 0.8333, 0.8333, 0.4598], ["C", 0.6667, 1.0, 0.4598], ["C", 0.8333, 0.3333, 0.4598], ["C", 0.0, 0.6667, 0.4598], ["C", 0.0, 0.1667, 0.4598], ["Si", 0.1667, 0.5, 0.4239], ["Si", 0.3333, 0.8333, 0.4239], ["Si", 0.1667, 1.0, 0.4239], ["Si", 0.3333, 0.3333, 0.4239], ["Si", 0.5, 0.6667, 0.4239], ["Si", 0.5, 0.1667, 0.4239], ["Si", 0.6667, 0.5, 0.4239], ["Si", 0.8333, 0.8333, 0.4239], ["Si", 0.6667, 1.0, 0.4239], ["Si", 0.8333, 0.3333, 0.4239], ["Si", 0.0, 0.6667, 0.4239], ["Si", 0.0, 0.1667, 0.4239], ["C", 0.1667, 0.6667, 0.412], ["C", 0.3333, 0.0, 0.412], ["C", 0.1667, 0.1667, 0.412], ["C", 0.3333, 0.5, 0.412], ["C", 0.5, 0.8333, 0.412], ["C", 0.5, 0.3333, 0.412], ["C", 0.6667, 0.6667, 0.412], ["C", 0.8333, 0.0, 0.412], ["C", 0.6667, 0.1667, 0.412], ["C", 0.8333, 0.5, 0.412], ["C", 0.0, 0.8333, 0.412], ["C", 0.0, 0.3333, 0.412], ["Si", 0.1667, 0.6667, 0.3762], ["Si", 0.3333, 0.0, 0.3762], ["Si", 0.1667, 0.1667, 0.3762], ["Si", 0.3333, 0.5, 0.3762], ["Si", 0.5, 0.8333, 0.3762], ["Si", 0.5, 0.3333, 0.3762], ["Si", 0.6667, 0.6667, 0.3762], ["Si", 0.8333, 0.0, 0.3762], ["Si", 0.6667, 0.1667, 0.3762], ["Si", 0.8333, 0.5, 0.3762], ["Si", 0.0, 0.8333, 0.3762], ["Si", 0.0, 0.3333, 0.3762], ["C", 1.0, 0.5, 0.3644], ["C", 0.1667, 0.8333, 0.3644], ["C", 0.0, 0.0, 0.3644], ["C", 0.1667, 0.3333, 0.3644], ["C", 0.3333, 0.6667, 0.3644], ["C", 0.3333, 0.1667, 0.3644], ["C", 0.5, 0.5, 0.3644], ["C", 0.6667, 0.8333, 0.3644], ["C", 0.5, 1.0, 0.3644], ["C", 0.6667, 0.3333, 0.3644], ["C", 0.8333, 0.6667, 0.3644], ["C", 0.8333, 0.1667, 0.3644], ["Si", 1.0, 0.5, 0.3285], ["Si", 0.1667, 0.8333, 0.3285], ["Si", 0.0, 0.0, 0.3285], ["Si", 0.1667, 0.3333, 0.3285], ["Si", 0.3333, 0.6667, 0.3285], ["Si", 0.3333, 0.1667, 0.3285], ["Si", 0.5, 0.5, 0.3285], ["Si", 0.6667, 0.8333, 0.3285], ["Si", 0.5, 1.0, 0.3285], ["Si", 0.6667, 0.3333, 0.3285], ["Si", 0.8333, 0.6667, 0.3285], ["Si", 0.8333, 0.1667, 0.3285], ["C", 0.1667, 0.6667, 0.3165], ["C", 0.3333, 0.0, 0.3165], ["C", 0.1667, 0.1667, 0.3165], ["C", 0.3333, 0.5, 0.3165], ["C", 0.5, 0.8333, 0.3165], ["C", 0.5, 0.3333, 0.3165], ["C", 0.6667, 0.6667, 0.3165], ["C", 0.8333, 0.0, 0.3165], ["C", 0.6667, 0.1667, 0.3165], ["C", 0.8333, 0.5, 0.3165], ["C", 0.0, 0.8333, 0.3165], ["C", 0.0, 0.3333, 0.3165], ["H", 0.1667, 0.6667, 0.2963], ["H", 0.3333, 0.0, 0.2963], ["H", 0.1667, 0.1667, 0.2963], ["H", 0.3333, 0.5, 0.2963], ["H", 0.5, 0.8333, 0.2963], ["H", 0.5, 0.3333, 0.2963], ["H", 0.6667, 0.6667, 0.2963], ["H", 0.8333, 0.0, 0.2963], ["H", 0.6667, 0.1667, 0.2963], ["H", 0.8333, 0.5, 0.2963], ["H", 0.0, 0.8333, 0.2963], ["H", 0.0, 0.3333, 0.2963], ["Si", 0.9975, 0.4973, 0.0009], ["Si", 0.1669, 0.8317, 0.9982], ["Si", 0.0044, 0.0007, 0.9985], ["Si", 0.1587, 0.3287, 0.0003], ["Si", 0.3319, 0.6655, 0.007], ["Si", 0.3352, 0.1722, 0.9978], ["Si", 0.5006, 0.5013, 0.9988], ["Si", 0.6678, 0.832, 0.9996], ["Si", 0.4983, 0.0006, 0.9982], ["Si", 0.6662, 0.3333, 0.9987], ["Si", 0.8338, 0.6695, 0.9988], ["Si", 0.8308, 0.1642, 0.0018], ["C", 0.1643, 0.6648, 0.012], ["C", 0.3325, 0.0011, 0.0103], ["C", 0.1675, 0.1687, 0.0114], ["C", 0.3297, 0.4964, 0.0112], ["C", 0.4994, 0.8337, 0.0117], ["C", 0.5013, 0.3354, 0.0113], ["C", 0.6657, 0.6661, 0.0118], ["C", 0.8347, 0.9992, 0.0116], ["C", 0.6643, 0.1654, 0.0116], ["C", 0.8333, 0.5009, 0.0111], ["C", 0.0019, 0.8333, 0.0112], ["C", 0.9974, 0.3323, 0.013], ["Si", 0.1655, 0.6667, 0.0484], ["Si", 0.333, 0.001, 0.0466], ["Si", 0.1666, 0.1665, 0.0472], ["Si", 0.3328, 0.4984, 0.0482], ["Si", 0.5003, 0.8341, 0.0482], ["Si", 0.5008, 0.3337, 0.047], ["Si", 0.6672, 0.6663, 0.0473], ["Si", 0.8341, 0.9993, 0.0474], ["Si", 0.6654, 0.1666, 0.0474], ["Si", 0.8326, 0.4999, 0.0472], ["Si", 0.0005, 0.8338, 0.047], ["Si", 0.9991, 0.3325, 0.0483], ["C", 0.1667, 0.5, 0.0595], ["C", 0.3333, 0.8333, 0.0595], ["C", 0.1667, 1.0, 0.0595], ["C", 0.3333, 0.3333, 0.0595], ["C", 0.5, 0.6667, 0.0595], ["C", 0.5, 0.1667, 0.0595], ["C", 0.6667, 0.5, 0.0595], ["C", 0.8333, 0.8333, 0.0595], ["C", 0.6667, 1.0, 0.0595], ["C", 0.8333, 0.3333, 0.0595], ["C", 0.0, 0.6667, 0.0595], ["C", 0.0, 0.1667, 0.0595], ["Si", 0.1667, 0.5, 0.0954], ["Si", 0.3333, 0.8333, 0.0954], ["Si", 0.1667, 1.0, 0.0954], ["Si", 0.3333, 0.3333, 0.0954], ["Si", 0.5, 0.6667, 0.0954], ["Si", 0.5, 0.1667, 0.0954], ["Si", 0.6667, 0.5, 0.0954], ["Si", 0.8333, 0.8333, 0.0954], ["Si", 0.6667, 1.0, 0.0954], ["Si", 0.8333, 0.3333, 0.0954], ["Si", 0.0, 0.6667, 0.0954], ["Si", 0.0, 0.1667, 0.0954], ["C", 0.1667, 0.6667, 0.1074], ["C", 0.3333, 0.0, 0.1074], ["C", 0.1667, 0.1667, 0.1074], ["C", 0.3333, 0.5, 0.1074], ["C", 0.5, 0.8333, 0.1074], ["C", 0.5, 0.3333, 0.1074], ["C", 0.6667, 0.6667, 0.1074], ["C", 0.8333, 0.0, 0.1074], ["C", 0.6667, 0.1667, 0.1074], ["C", 0.8333, 0.5, 0.1074], ["C", 0.0, 0.8333, 0.1074], ["C", 0.0, 0.3333, 0.1074], ["Si", 0.1667, 0.6667, 0.1432], ["Si", 0.3333, 0.0, 0.1432], ["Si", 0.1667, 0.1667, 0.1432], ["Si", 0.3333, 0.5, 0.1432], ["Si", 0.5, 0.8333, 0.1432], ["Si", 0.5, 0.3333, 0.1432], ["Si", 0.6667, 0.6667, 0.1432], ["Si", 0.8333, 0.0, 0.1432], ["Si", 0.6667, 0.1667, 0.1432], ["Si", 0.8333, 0.5, 0.1432], ["Si", 0.0, 0.8333, 0.1432], ["Si", 0.0, 0.3333, 0.1432], ["C", 1.0, 0.5, 0.155], ["C", 0.1667, 0.8333, 0.155], ["C", 0.0, 0.0, 0.155], ["C", 0.1667, 0.3333, 0.155], ["C", 0.3333, 0.6667, 0.155], ["C", 0.3333, 0.1667, 0.155], ["C", 0.5, 0.5, 0.155], ["C", 0.6667, 0.8333, 0.155], ["C", 0.5, 1.0, 0.155], ["C", 0.6667, 0.3333, 0.155], ["C", 0.8333, 0.6667, 0.155], ["C", 0.8333, 0.1667, 0.155], ["Si", 1.0, 0.5, 0.1909], ["Si", 0.1667, 0.8333, 0.1909], ["Si", 0.0, 0.0, 0.1909], ["Si", 0.1667, 0.3333, 0.1909], ["Si", 0.3333, 0.6667, 0.1909], ["Si", 0.3333, 0.1667, 0.1909], ["Si", 0.5, 0.5, 0.1909], ["Si", 0.6667, 0.8333, 0.1909], ["Si", 0.5, 1.0, 0.1909], ["Si", 0.6667, 0.3333, 0.1909], ["Si", 0.8333, 0.6667, 0.1909], ["Si", 0.8333, 0.1667, 0.1909], ["C", 0.1667, 0.6667, 0.2028], ["C", 0.3333, 0.0, 0.2028], ["C", 0.1667, 0.1667, 0.2028], ["C", 0.3333, 0.5, 0.2028], ["C", 0.5, 0.8333, 0.2028], ["C", 0.5, 0.3333, 0.2028], ["C", 0.6667, 0.6667, 0.2028], ["C", 0.8333, 0.0, 0.2028], ["C", 0.6667, 0.1667, 0.2028], ["C", 0.8333, 0.5, 0.2028], ["C", 0.0, 0.8333, 0.2028], ["C", 0.0, 0.3333, 0.2028], ["H", 0.1667, 0.6667, 0.2231], ["H", 0.3333, 0.0, 0.2231], ["H", 0.1667, 0.1667, 0.2231], ["H", 0.3333, 0.5, 0.2231], ["H", 0.5, 0.8333, 0.2231], ["H", 0.5, 0.3333, 0.2231], ["H", 0.6667, 0.6667, 0.2231], ["H", 0.8333, 0.0, 0.2231], ["H", 0.6667, 0.1667, 0.2231], ["H", 0.8333, 0.5, 0.2231], ["H", 0.0, 0.8333, 0.2231], ["H", 0.0, 0.3333, 0.2231], ["Ca", 0.8429, 0.4977, 0.5774], ["Ca", 0.31, 0.6336, 0.752], ["Ca", 0.4449, 0.6386, 0.893], ["O", 0.6419, 0.3171, 0.6045], ["Ca", 0.5366, 0.845, 0.8348], ["O", 0.9214, 0.0056, 0.5914], ["Ca", 0.7128, 0.2421, 0.7253], ["Ca", 0.6594, 0.5033, 0.9452], ["Ca", 0.7939, 0.341, 0.6383], ["Ca", 0.8078, 0.0685, 0.6835], ["O", 0.0171, 0.0044, 0.9681], ["O", 0.5887, 0.354, 0.7156], ["Si", 0.8103, 0.9907, 0.568], ["O", 0.9857, 0.6131, 0.6642], ["O", 0.872, 0.9423, 0.8697], ["O", 0.7308, 0.4408, 0.8164], ["Ca", 0.1548, 0.4983, 0.5774], ["O", 0.5461, 0.487, 0.9076], ["O", 0.5504, 0.1075, 0.8996], ["O", 0.5077, 0.9945, 0.9677], ["O", 0.9387, 0.3186, 0.9283], ["O", 0.7006, 0.8478, 0.5496], ["O", 0.3095, 0.1494, 0.551], ["O", 0.2987, 0.5857, 0.9279], ["Ca", 0.4495, 0.1536, 0.6293], ["O", 0.5748, 0.3503, 0.658], ["Ca", 0.3093, 0.9045, 0.724], ["O", 0.5441, 0.8518, 0.6729], ["Ca", 0.0067, 0.6411, 0.743], ["O", 0.6908, 0.8096, 0.8035], ["O", 0.8323, 0.1376, 0.5515], ["O", 0.8621, 0.3171, 0.6901], ["O", 0.131, 0.3286, 0.9684], ["Ca", 0.9047, 0.4573, 0.7926], ["Ca", 0.1568, 0.1731, 0.5775], ["O", 0.3133, 0.8724, 0.917], ["Ca", 0.7192, 0.0127, 0.8836], ["O", 0.6513, 0.8297, 0.9132], ["Ca", 0.5379, 0.8355, 0.6263], ["O", 0.9575, 0.8038, 0.9128], ["Si", 0.9844, 0.3285, 0.957], ["Ca", 0.7649, 0.4977, 0.6872], ["O", 0.9743, 0.4592, 0.6087], ["Ca", 0.4455, 0.2655, 0.8897], ["O", 0.5211, 0.0591, 0.6972], ["O", 0.5349, 0.6507, 0.742], ["O", 0.8319, 0.6607, 0.5517], ["Ca", 0.5286, 0.69, 0.5757], ["O", 0.6625, 0.8344, 0.9694], ["O", 0.8106, 0.4248, 0.7543], ["Ca", 0.2512, 0.8618, 0.7858], ["Ca", 0.1287, 0.6561, 0.9339], ["Ca", 0.6631, 0.1666, 0.9423], ["O", 0.5067, 0.0161, 0.5502], ["Ca", 0.6419, 0.8639, 0.7633], ["O", 0.1294, 0.8783, 0.7516], ["Ca", 0.5369, 0.4589, 0.6257], ["O", 0.3391, 0.6713, 0.5511], ["O", 0.7915, 0.9772, 0.7241], ["O", 0.8457, 0.1857, 0.9703], ["O", 0.6781, 0.3327, 0.5504], ["O", 0.2996, 0.9804, 0.8723], ["Ca", 0.8539, 0.8608, 0.6259], ["O", 0.6694, 0.9588, 0.5887], ["Ca", 0.4207, 0.2058, 0.6907], ["Ca", 0.0848, 0.9846, 0.8852], ["O", 0.1972, 0.0132, 0.7], ["O", 0.8284, 0.6725, 0.9683], ["Ca", 0.6173, 0.2097, 0.8309], ["O", 0.1705, 0.8092, 0.9679], ["Ca", 0.0746, 0.8696, 0.6678], ["O", 0.0056, 0.4821, 0.9693], ["O", 0.4297, 0.871, 0.7594], ["O", 0.327, 0.7099, 0.6054], ["Ca", 0.3096, 0.3692, 0.9385], ["O", 0.1872, 0.6531, 0.719], ["O", 0.9792, 0.0054, 0.5487], ["O", 0.2432, 0.1699, 0.9109], ["O", 0.0327, 0.8164, 0.6152], ["O", 0.3473, 0.2673, 0.6073], ["O", 0.1609, 0.8288, 0.5504], ["Ca", 0.751, 0.7211, 0.8886], ["Si", 0.3057, 0.0441, 0.8425], ["Ca", 0.9995, 0.9341, 0.7253], ["O", 0.6228, 0.6862, 0.6162], ["Ca", 0.4805, 0.7953, 0.9442], ["O", 0.1416, 0.0046, 0.8365], ["Ca", 0.8389, 0.859, 0.9436], ["O", 0.3821, 0.9801, 0.8231], ["O", 0.6705, 0.3327, 0.9678], ["Ca", 0.202, 0.9993, 0.9426], ["Ca", 0.9986, 0.8435, 0.5729], ["O", 0.7247, 0.0724, 0.8389], ["O", 0.8879, 0.9233, 0.6674], ["Si", 0.4056, 0.9496, 0.8919], ["O", 0.9999, 0.4976, 0.5509], ["Ca", 0.6395, 0.5933, 0.8228], ["Ca", 0.6549, 0.5172, 0.7448], ["Si", 0.5052, 0.9817, 0.6696], ["Ca", 0.1179, 0.6747, 0.6268], ["O", 0.8261, 0.683, 0.7171], ["Ca", 0.0802, 0.512, 0.6873], ["O", 0.4248, 0.2163, 0.8465], ["Ca", 0.6767, 0.1647, 0.5761], ["O", 0.4875, 0.5032, 0.9683], ["O", 0.6289, 0.0898, 0.6482], ["O", 0.5718, 0.6678, 0.8551], ["O", 0.168, 0.3379, 0.5519], ["O", 0.4625, 0.8575, 0.8757], ["O", 0.1264, 0.6183, 0.7785], ["Ca", 0.8848, 0.9845, 0.8304], ["O", 0.3505, 0.9435, 0.6558], ["Ca", 0.3382, 0.8502, 0.5724], ["Ca", 0.4895, 0.3228, 0.5707], ["Ca", 0.6585, 0.7626, 0.7058], ["O", 0.5028, 0.5099, 0.5514], ["O", 0.3355, 0.1858, 0.9674]]}, "definitions": "The barrier for holes is the channel's valence edge less the insulator's, and that for electrons is the insulator's conduction edge less the channel's. By our own rule, the glass's valence edge passes over one filled level for every 20 anions, which in oxides usually puts it 0.2 to 0.7 eV under the highest, and with nitrogen can put it further. Its conduction edge passes over up to as many empty levels that are spread over fewer than ten atoms.", "run_times": ["r²SCAN and HSE06 on the channel's crystal (8 atoms): 8 s on 16 vCPUs (Intel Xeon).", "melt, quench and vibrations of the glass with PET-MAD, 6 runs (111 atoms): 1,901 to 1,991 s each on 4 vCPUs (AMD EPYC).", "r²SCAN relaxation of the glass in the DFT code, 6 runs (111 atoms): 88 to 778 s each on 16 vCPUs (AMD EPYC, Intel Xeon).", "levels of the glass in the DFT code, once with HSE06 and twice with dielectric-dependent PBE0, 6 runs (111 atoms): 280 to 540 s each on 16 vCPUs (AMD EPYC, Intel Xeon).", "melt and quench of the insulator on the channel with PET-MAD, 10 runs (285 atoms): 1,334 to 2,200 s each on 16 vCPUs (AMD EPYC).", "r²SCAN relaxation of the stack in the DFT code, 10 runs (381 atoms): 243 to 805 s each on 16 vCPUs (Intel Xeon)."]}